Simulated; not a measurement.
{"formula": "CaB2S4", "space_group": "P2_1/c", "property": "relaxed structure and formation energy", "method": {"name": "r²SCAN", "program": "dft", "known_error": "On compounds other than oxides and halides in our tests, it missed measured formation enthalpies by 0.06 eV per atom and volumes by 1.6% on average. Its competing phases and elements may have used any of our builds. Put on one zero, their energies agreed within 0.13 meV per atom in nine of ten, but about one magnetic run in fifty ended in another state."}, "notes": ["A learned potential took the relaxation's first steps, and DFT finished it. No distortion of lower symmetry was looked for, except any that an order of spins or orbitals brings, so the crystal may be unstable against one.", "The hull is built from a list of measured and predicted phases of these elements, in the same method. Most of those were relaxed by a learned potential and then loosely by DFT, which in a few left the potential's cell as it was.", "A label such as B1 counts that element's sites, in the structure's order.", "The formation energy is relative to fcc Ca, α-rhombohedral B and orthorhombic S₈.", "The gap in r²SCAN is typically 20 to 30% too narrow, by our tests."], "values": {"formation_energy_eV_per_atom": -1.046, "energy_above_hull_meV_per_atom": 14, "cohesive_energy_eV_per_atom": 4.8, "band_gap_eV": 3.14, "gap_is_direct": true, "least_direct_gap_eV": 3.14, "density_g_per_cm3": 2.51, "volume_Å3_per_atom": 17.93, "magnetic_order": "none", "dimensions_of_bonding": 3, "is_polar": false, "nearest_neighbours_Å": {"B–S": 1.88, "Ca–S": 2.85}, "neighbours": {"Ca": "8 S at 2.85 to 3.32 Å [1 more S at 3.79 Å]", "B1 and B2": "4 S at 1.88 to 1.97 Å", "S1 and S3": "2 B at 1.91 to 1.95 Å (105 to 108° apart) and 2 Ca at 2.85 to 3.07 Å", "S2": "2 B at 1.96 and 1.97 Å (83° apart) and 2 Ca at 3.03 and 3.06 Å", "S4": "2 B at 1.88 and 1.91 Å (111° apart) and 2 Ca at 2.86 and 3.32 Å"}, "shortest_distances_of_other_pairs_Å": {"Ca–B": 3.56}, "lowest_mixture_of_other_formulas": [{"formula": "B2S3", "space_group": "Cm", "share_of_atoms": 0.714, "formation_energy_eV_per_atom": -0.5, "structure_is_from": "our own calculations"}, {"formula": "CaS", "space_group": "Fm-3m", "share_of_atoms": 0.286, "formation_energy_eV_per_atom": -2.461, "structure_is_from": "the Materials Project"}], "energy_above_that_mixture_meV_per_atom": 14}, "structure": {"cell": {"a": 6.273, "b": 13.935, "c": 6.106, "beta": 109.83}, "sites": [["Ca", "4e", 0.1911, 0.108, 0.2765], ["B", "4e", 0.2726, 0.7257, 0.8395], ["B", "4e", 0.4722, 0.5821, 0.5864], ["S", "4e", 0.0805, 0.7398, 0.0252], ["S", "4e", 0.255, 0.0037, 0.8681], ["S", "4e", 0.3844, 0.5961, 0.856], ["S", "4e", 0.4625, 0.1968, 0.04]], "relaxed_in": "r²SCAN", "before_relaxation": {"source": "a guess, made by putting other elements into another crystal's structure, and relaxing or resizing it with learned potentials", "space_group": "P2_1/c", "cell": {"a": 6.318, "b": 13.953, "c": 6.141, "beta": 109.84}, "sites": [["Ca", "4e", 0.1883, 0.1103, 0.2707], ["B", "4e", 0.2804, 0.7253, 0.8453], ["B", "4e", 0.4743, 0.5811, 0.5877], ["S", "4e", 0.0896, 0.7385, 0.0326], ["S", "4e", 0.2565, 0.0026, 0.8688], ["S", "4e", 0.39, 0.5956, 0.8587], ["S", "4e", 0.4575, 0.1971, 0.0338]]}}, "notes_on_the_results": {"notes": ["Through its 8 S, Ca shares edges with 4 Ca and 4 B, and corners with 8 B. Through its 4 S, B1 shares edges with 2 Ca, and corners with 4 Ca and 4 B (B–S–B 105 to 111°). Through its 4 S, B2 shares edges with 2 Ca and 1 B, and corners with 4 Ca and 2 B (B–S–B 105 to 111°).", "Another structure of this formula, one built by analogy with a form of CaGa₂S₄, in space group Cccm, lies 13 meV per atom below the crystal. That structure has a formation energy of −1.059 eV per atom and 18.0 Å³ per atom, and is listed with 14 atoms in its primitive cell. On its own mesh of k-points, that structure's gap is 2.5 eV in r²SCAN.", "The relaxed crystal is itself among the listed phases, one built by analogy with a form of SrB₂S₄.", "No moments survive from a start with parallel spins.", "The band gap is direct, at Γ."]}, "run_times": {"relaxation_and_ground_state": ["The learned potential PET-MAD, first guess at the structure, which DFT may not use (28 atoms): 14 s on 4 vCPUs (AMD EPYC).", "r²SCAN single point, 2 runs (28 atoms): 10 s (80 k-points) and 11 s (20 k-points, spin-polarised) on 16 vCPUs (AMD EPYC).", "r²SCAN relaxation (28 atoms, 20 k-points, 6 steps): 11 s on 16 vCPUs (AMD EPYC).", "r²SCAN single point with band energies, 2 runs (28 atoms, 20 k-points): 7 s (bands at 19 k-points) and 15 s (bands at 55 k-points) on 16 vCPUs (AMD EPYC).", "Together these used 15 vCPU-minutes."]}}